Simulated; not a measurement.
{"formula": "C28H28CuN14", "space_group": "P-1", "property": "band gap and magnetic moments under pressure", "method": {"name": "r²SCAN+rVV10, from cells of slightly less and more volume with the shape and atoms relaxed, at 0 K", "program": "dft", "known_error": "In our tests of r²SCAN on nine mostly stiff crystals without moments, the gap's dE/d ln V was on average 1.0 eV from the measured one and its dE/dP 7 meV per GPa, though a soft crystal's error per GPa can be many times that, and those tests say nothing of a magnet's slopes."}, "notes": ["Its molecules, chains or layers are only weakly bound to one another, so the modulus, and any slope per GPa, is rough.", "The remaining notes are on the crystal's structure and ground state.", "r²SCAN makes azides too stable beside N₂. So an azide can seem stable though the real one would release energy by giving off N₂.", "Without a U, the gap in r²SCAN+rVV10 of a compound with moments on an open d shell can be several times too narrow.", "r²SCAN+rVV10 can choose the wrong magnetic order, or give one to a crystal that really has none."], "caution": "Some of these results are doubtful; see the notes after them.", "values": {"gap_slope_with_pressure_meV_per_GPa": null, "gap_slope_with_log_volume_eV": null, "least_direct_gap_slope_with_log_volume_eV": null, "log_moment_slope_with_log_volume": null, "hydrostatic_bulk_modulus_GPa": 15.8}, "structure": {"cell": {"a": 8.204, "b": 9.253, "c": 9.377, "alpha": 74.41, "beta": 89.72, "gamma": 74.95}, "sites": [["Cu", "1a", 0, 0, 0], ["C", "2i", 0.1152, 0.0582, 0.2814], ["C", "2i", 0.1308, 0.357, 0.4383], ["C", "2i", 0.1783, 0.8132, 0.2922], ["C", "2i", 0.1988, 0.9789, 0.417], ["C", "2i", 0.2125, 0.3904, 0.3082], ["C", "2i", 0.224, 0.3007, 0.5744], ["C", "2i", 0.2728, 0.7633, 0.9104], ["C", "2i", 0.3315, 0.6952, 0.5431], ["C", "2i", 0.3517, 0.9722, 0.897], ["C", "2i", 0.3871, 0.3699, 0.3123], ["C", "2i", 0.3982, 0.281, 0.5795], ["C", "2i", 0.4686, 0.4031, 0.1675], ["C", "2i", 0.4811, 0.3164, 0.4497], ["C", "2i", 0.4825, 0.8718, 0.8531], ["N", "2i", 0.0468, 0.2634, 0.936], ["N", "2i", 0.1044, 0.9533, 0.205], ["N", "2i", 0.1245, 0.357, 0.9065], ["N", "2i", 0.2003, 0.4516, 0.8741], ["N", "2i", 0.2225, 0.9031, 0.9325], ["N", "2i", 0.2368, 0.8238, 0.4222], ["N", "2i", 0.4301, 0.7404, 0.8618], ["H", "2i", 0.0052, 0.6253, 0.568], ["H", "2i", 0.064, 0.1815, 0.2328], ["H", "2i", 0.1407, 0.4322, 0.2015], ["H", "2i", 0.1616, 0.2723, 0.6765], ["H", "2i", 0.1885, 0.7046, 0.2659], ["H", "2i", 0.2007, 0.6783, 0.927], ["H", "2i", 0.2339, 0.0174, 0.5083], ["H", "2i", 0.2755, 0.7081, 0.646], ["H", "2i", 0.3111, 0.5883, 0.5269], ["H", "2i", 0.3416, 0.0875, 0.9068], ["H", "2i", 0.3695, 0.4585, 0.0777], ["H", "2i", 0.3945, 0.1188, 0.1823], ["H", "2i", 0.447, 0.5222, 0.8363], ["H", "2i", 0.47, 0.2389, 0.6863]], "relaxed_in": "r²SCAN+rVV10", "starting_structure": "a measured one from the Crystallography Open Database"}, "ground_state": {"method": "r²SCAN+rVV10", "program": "dft", "energy_above_hull_meV_per_atom": 245, "band_gap_eV": 1.58, "magnetic_order": "ferromagnetic", "kind_of_order_is_decided_in_this_method": false}, "notes_on_the_results": {"notes": ["With 2% less and more volume (steps of 0.02 in ln V), and the shape and atoms relaxed, in the same magnetic order, the pressure changes by +0.33 and −0.30 GPa, which is a bulk modulus of 15.8 GPa. Each 1% of volume changes a by 0.44%, b by 0.43% and c by 0.23%, and the angles too.", "The r²SCAN+rVV10 gap changes by +10 meV when squeezed and by −20 meV when stretched. Those make no single slope. The squeezed side alone gives a dE/d ln V of −0.50 eV and the stretched side −0.98, and neither counts as a result.", "The least direct gap changes by +11 meV when squeezed and by −20 meV when stretched. Those make no single slope. The squeezed side alone gives a dE/d ln V of −0.54 eV and the stretched side −0.98, and neither counts as a result.", "The moments are too weak for a slope, at 0.017 μB per atom. From the squeezed cell to the stretched one, the integral of the spin density's size is 0.017, 0.017 and 0.017 μB per atom.", "The remaining notes are on the crystal's structure and ground state.", "The crystal's relaxation began in space group P1 with 71 atoms in the primitive cell, and ended within 0.03 Å of the higher symmetry of space group P-1.", "The magnetic order is undecided, since the lowest states are too close to rank with confidence. The spins lie 8.2 Å or more apart and hardly couple, so they would be paramagnetic at all but the lowest temperatures."]}, "run_times": {"this_property": ["r²SCAN+rVV10 relaxation in a fixed cell, 11 runs (71 atoms, 64 k-points, spin-polarised): from 2.3 min (1 step) to 10 min (9 steps) on 16 vCPUs (AMD EPYC), summing to 75 min.", "r²SCAN+rVV10 single point with band energies, 3 runs (71 atoms, 64 k-points, bands at 64 k-points, spin-polarised): 2.3 to 2.6 min each on 16 vCPUs (AMD EPYC), summing to 7.4 min.", "Together these used 22 vCPU-hours."]}}